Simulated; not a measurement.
{"formula": "NiNb2O6", "space_group": "P321", "property": "refractive index and optical absorption", "method": {"name": "r²SCAN+U by independent particles, moved to HSE06's gap, without excitons, local fields, phonons or spin–orbit coupling", "program": "dft", "known_error": "We have no test on magnets, and in our tests on 54 other crystals with direct gaps over 1.2 eV, it missed the refractive index measured below the gap by 3% on average."}, "notes": ["In a magnet one shift for all transitions is crude, and those within an ion's own shell, which colour many such crystals, are missing.", "The onsets share the error of HSE06's gap. In our tests on 44 magnetic insulators of 3d metals, HSE06 missed the measured gap, mostly an edge of absorption, by 0.7 eV on average, and was usually too wide.", "The remaining notes are on the crystal's structure and ground state.", "In our tests on oxides of divalent Mn or Ni, the gap in r²SCAN with a U was mostly too narrow, by up to 1.8 eV.", "r²SCAN+U can choose the wrong magnetic order, or give one to a crystal that really has none."], "values": {"refractive_index_at_long_wavelengths": 2.34, "electronic_permittivity": 5.48, "refractive_index_at_589_nm": 2.43, "refractive_index_at_589_nm_by_polarisation": {"across c": 2.38, "along c": 2.54}, "birefringence_at_long_wavelengths": 0.135, "birefringence_at_589_nm": 0.164, "abbe_number": 20, "onset_of_direct_absorption_at_1_per_μm_eV": 4.02, "onset_above_band_gap_eV": 0.18, "onset_of_direct_absorption_at_10_per_μm_eV": 4.29, "direct_absorption_at_589_nm_per_μm": 0, "efficiency_of_an_ideal_solar_cell_0.5_μm_thick_by_direct_absorption_percent": 0.0}, "structure": {"cell": {"a": 8.652, "c": 4.584}, "sites": [["Ni", "1a", 0, 0, 0], ["Ni", "2d", "1/3", "2/3", 0.4912], ["Nb", "3e", 0.6305, 0, 0], ["Nb", "3f", 0.2961, 0, 0.5], ["O", "6g", 0.1043, 0.5441, 0.7381], ["O", "6g", 0.1089, 0.881, 0.7632], ["O", "6g", 0.2115, 0.7794, 0.2563]], "relaxed_in": "r²SCAN+U (U = 2.4 eV on Ni)", "starting_structure": "a calculated one from the Alexandria database"}, "ground_state": {"method": "r²SCAN+U", "program": "dft", "energy_above_hull_meV_per_atom": 17, "magnetic_order": "antiferromagnetic"}, "notes_on_the_results": {"notes": ["Every transition is moved up by 0.94 eV, which makes the least direct gap 3.97 eV, as in HSE06. The band gap in HSE06 is 3.84 eV, and without phonons nothing is absorbed between the two.", "The transition across r²SCAN+U's least direct gap is weak: its Kane energy 2|p|²/m is 0.02 eV, as a mean over polarisations (0.01 across c and 0.04 along c). The first transition at that point whose mean Kane energy is 1 eV or more lies 0.64 eV higher.", "The polarisations' onsets lie close together: their spread, from where one reaches 1 per μm to where all do, is 0.06 eV.", "Up to 11 eV, the mean ε₂, smoothed, has peaks of 7.9 at 5.7 eV and 5.0 at 9.7 eV.", "The remaining notes are on the crystal's structure and ground state.", "The crystal lies 17 meV per atom above another structure of this formula, a measured one (COD 2002316) in space group Pbcn."]}, "run_times": {"this_property": ["HSE06 single point with band energies (54 atoms, 18 k-points, bands at 3 k-points, spin-polarised): 4.4 min on 32 vCPUs (AMD EPYC).", "r²SCAN+U single point with independent-particle optics, 2 runs (54 atoms, 100 k-points, spin-polarised): 3.2 min (1 k-point for the optics, 168 empty bands) and 2.5 h (228 empty bands) on 16 vCPUs (AMD EPYC).", "Together these used 44 vCPU-hours."]}}